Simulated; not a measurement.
{"material": "amorphous Ti₀.₈Er₀.₂O₁.₆₃N₀.₁₈ on monolayer MoS₂", "family": "amorphous insulators on monolayer channels", "design": {"channel": "MoS2", "host": "Ti", "guest": "Er", "share": 0.2, "nitrogen": 0.1}, "what": "one periodic stack of amorphous Ti₀.₈Er₀.₂O₁.₆₃N₀.₁₈ and monolayer MoS₂, with two interfaces", "formula": "Er8Mo12Ti33H8N8O70S24", "method": "A stack is periodic, with one perfect trigonal prismatic sheet of 12 formula units between the two faces of a film of the insulator. The film was melted and quenched alone by the learned potential PET-MAD, with every mass set to 25 u, and four hydrogens on each face, which extra anions balance (two H₂O in an oxide). Restraints kept it within 21 Å, the anions apart, and each hydrogen on an anion near its face. That potential, with D3's dispersion, laid the sheet on the film and set the stack's height. Then r²SCAN+rVV10 relaxed its atoms for up to about eight steps at Γ, and r²SCAN at one other k-point lined up the sheet and the film's middle by the potentials at their atoms. The insulator's edges are medians over 6 cells of the glass alone, which PET-MAD quenched and r²SCAN relaxed. They are from PBE0 with 1/ε∞ of exact exchange, in one snapshot of PET-MAD's zero-point and 300 K vibrations. The sheet is cut from the 2H crystal, as r²SCAN+rVV10 relaxes that. Its edges are the free sheet's in HSE06, each moved as spin–orbit coupling moves r²SCAN's. The code is our DFT code, but for the crystal, the spin–orbit shifts and the glass's ε∞, which are VASP's.", "check_against_measurements": {"summary": "This method failed its check, against 20 barriers for holes by photoemission on MoS₂ and WS₂ of one or more layers. A change of insulator was 1.31 eV off (root mean square), where 0.5 was allowed and predicting no change gives 1.28. The values were 1.0 eV off, and the worst, one each of TiO₂ and ZnO, 2.5 eV. Three changes of channel on silica were 0.95 eV off, against 0.57. Six conduction edges by internal photoemission were from 0.4 eV too low to 1.4 eV too high. These figures are from before hydrogen was tethered to the anions in the melt. The channel's gap, which the barrier for electrons subtracts, is unchecked, as are the density, the permittivity and the bonds.", "properties": {}}, "known_limit": "Where our DFT code holds a lanthanide's 4f shell in the core, it uses pslibrary's PAW files with an added f projector. That projector was set by agreement with VASP, so a repeat in VASP isn't wholly independent.", "caveats": ["The barriers rest on the dipoles of the film's faces, which the potential and the assumed amount of hydrogen set, and the standard errors leave that out. The potential feels no long-range field, and nothing keeps a film unpolarised. So a stack's barriers are for the film's middle, between faces whose own can differ by 2 eV. An insulator that is grown on a sheet may meet it quite differently, and its screening of the sheet's gap isn't included.", "A stack has a gap if r²SCAN gives it over 0.3 eV at its one k-point. The others are averaged in, and the mean is unsound if they are the majority.", "The learned potential treated Er as Y. DFT has Er with its 4f shell in the core, so the edges leave out any 4f levels.", "By our own rule, a cell is partly crystallised if its cations' strongest Bragg peak is over half a perfect crystal's. Glassy ones have 0.15 to 0.4 of it, and some lie between.", "The hybrid's gaps of these glasses can miss those of real films by about 2 eV either way. Silica's is 9.9 eV against a measured 8.9 (Afanas'ev and Stesmans, 2000).", "The quick quench leaves defects in some films, such as molecules of water, or silicon with under four anions."], "against_photoemission": "This very pair wasn't compared. In the check's TiO₂ on monolayer MoS₂, the barrier for holes is within 0.1 eV of one group's measured value. In the check's TiO₂ on multilayer MoS₂, the barrier for holes is 2.49 eV above one group's measured value. Those two groups' measurements conflict by about 2.5 eV, once the calculated change with thickness is allowed for. Nitrogen moves the valence edge, and this design may miss by another amount.", "this_stack": {"electron_barrier_ev": 0.129, "hole_barrier_ev": 1.849, "r2scan_gap_at_one_k_point_ev": 0.66}, "mean_of_all_stacks": {"electron_barrier_ev": 0.804, "hole_barrier_ev": 1.172, "percent_with_a_gap": 93.75}, "partly_crystallised": false, "strongest_bragg_peak_of_the_cations": 0.217, "closest_pair_across_without_hydrogen": {"atoms": "S–O", "angstrom": 2.88}, "hydrogens_on_no_anion": 0, "oxygens_with_two_or_more_hydrogens": 0, "quench_ps": 14.4, "structure_from_learned_potential": {"lattice_angstrom": [[11.0, 0.0, 0.0], [-5.5, 9.526, 0.0], [0.0, 0.0, 25.672]], "sites_fractional": [["Mo", 0.1545, 0.6554, 0.0574], ["S", 0.8223, 0.3238, 0.9968], ["S", 0.8203, 0.3231, 0.1178], ["Mo", 0.3197, 0.9877, 0.0561], ["S", 0.9879, 0.6562, 0.9969], ["S", 0.9878, 0.6559, 0.118], ["Mo", 0.1538, 0.1558, 0.0575], ["S", 0.8212, 0.8231, 0.9972], ["S", 0.8211, 0.8231, 0.1183], ["Mo", 0.3211, 0.4895, 0.0575], ["S", 0.9878, 0.1566, 0.9971], ["S", 0.9879, 0.1567, 0.1182], ["Mo", 0.488, 0.8222, 0.0574], ["S", 0.1539, 0.4889, 0.9972], ["S", 0.1546, 0.4897, 0.1182], ["Mo", 0.4872, 0.3225, 0.0567], ["S", 0.1526, 0.9888, 0.9966], ["S", 0.1549, 0.9892, 0.1175], ["Mo", 0.6544, 0.6563, 0.0577], ["S", 0.32, 0.3218, 0.997], ["S", 0.3214, 0.3228, 0.1178], ["Mo", 0.8216, 0.9898, 0.0577], ["S", 0.4888, 0.6563, 0.9972], ["S", 0.488, 0.6565, 0.1182], ["Mo", 0.6543, 0.1557, 0.0567], ["S", 0.3211, 0.8207, 0.9964], ["S", 0.3211, 0.8231, 0.1174], ["Mo", 0.8213, 0.4898, 0.0574], ["S", 0.4875, 0.1558, 0.9956], ["S", 0.4851, 0.1541, 0.1156], ["Mo", 0.9875, 0.8224, 0.0576], ["S", 0.6551, 0.4907, 0.9968], ["S", 0.6539, 0.4887, 0.1178], ["Mo", 0.9881, 0.323, 0.0577], ["S", 0.6552, 0.9887, 0.9967], ["S", 0.6543, 0.9901, 0.1179], ["Ti", 0.027, 0.5819, 0.3821], ["Ti", 0.3599, 0.7362, 0.3426], ["O", 0.8282, 0.7387, 0.7266], ["O", 0.8113, 0.4273, 0.3973], ["O", 0.1161, 0.4323, 0.5895], ["Er", 0.9401, 0.4975, 0.581], ["O", 0.9585, 0.6286, 0.5141], ["O", 0.6035, 0.1629, 0.3281], ["Ti", 0.4334, 0.1216, 0.4913], ["Ti", 0.4329, 0.0317, 0.3555], ["Ti", 0.34, 0.8063, 0.5629], ["O", 0.656, 0.0881, 0.5938], ["Ti", 0.8991, 0.6248, 0.6941], ["Ti", 0.6827, 0.2494, 0.2677], ["O", 0.5299, 0.3776, 0.6444], ["O", 0.5566, 0.5898, 0.4587], ["O", 0.4702, 0.4185, 0.7428], ["O", 0.7358, 0.4324, 0.2859], ["O", 0.3545, 0.2278, 0.8196], ["Ti", 0.8826, 0.7984, 0.5957], ["O", 0.2742, 0.465, 0.5076], ["N", 0.3401, 0.5114, 0.8875], ["Ti", 0.71, 0.9901, 0.3878], ["Ti", 0.4379, 0.6898, 0.7265], ["O", 0.0736, 0.1961, 0.8213], ["O", 0.9778, 0.8916, 0.5339], ["N", 0.8551, 0.1714, 0.4213], ["O", 0.9443, 0.4766, 0.6773], ["O", 0.5555, 0.6588, 0.6864], ["N", 0.3869, 0.6768, 0.413], ["Er", 0.7637, 0.8254, 0.4883], ["O", 0.8183, 0.2115, 0.2449], ["O", 0.218, 0.9514, 0.5053], ["O", 0.3792, 0.1504, 0.5594], ["Er", 0.7308, 0.0033, 0.6615], ["O", 0.2799, 0.6835, 0.6846], ["Ti", 0.1706, 0.04, 0.5601], ["O", 0.1004, 0.932, 0.3031], ["O", 0.7462, 0.484, 0.7331], ["O", 0.0497, 0.1285, 0.257], ["O", 0.4083, 0.6953, 0.5827], ["O", 0.3176, 0.4341, 0.6448], ["Ti", 0.6409, 0.6073, 0.7378], ["O", 0.2794, 0.5198, 0.7494], ["O", 0.6951, 0.3815, 0.5723], ["O", 0.1209, 0.7311, 0.4229], ["O", 0.1572, 0.7093, 0.5945], ["O", 0.0806, 0.7816, 0.7013], ["Ti", 0.0518, 0.2636, 0.3927], ["O", 0.3908, 0.0047, 0.431], ["Er", 0.5188, 0.1688, 0.6286], ["O", 0.6322, 0.9331, 0.4716], ["N", 0.0472, 0.4438, 0.4323], ["O", 0.9373, 0.3122, 0.7553], ["Er", 0.0364, 0.9802, 0.7032], ["O", 0.464, 0.4562, 0.5547], ["Ti", 0.3651, 0.3106, 0.375], ["O", 0.2979, 0.1365, 0.2338], ["O", 0.7143, 0.695, 0.5598], ["O", 0.0087, 0.3108, 0.3309], ["O", 0.8505, 0.9017, 0.6399], ["Ti", 0.4201, 0.4299, 0.4856], ["Ti", 0.9828, 0.2151, 0.5679], ["O", 0.4169, 0.2679, 0.4587], ["N", 0.5173, 0.9187, 0.3786], ["O", 0.4714, 0.6727, 0.3202], ["Ti", 0.3223, 0.0939, 0.7767], ["O", 0.6702, 0.2467, 0.7869], ["O", 0.9295, 0.8169, 0.4387], ["Ti", 0.2204, 0.7929, 0.6588], ["O", 0.8353, 0.0435, 0.5379], ["Ti", 0.9057, 0.1465, 0.7857], ["O", 0.4171, 0.9935, 0.7921], ["Er", 0.3286, 0.413, 0.8119], ["O", 0.1667, 0.6082, 0.3388], ["O", 0.0605, 0.1114, 0.3716], ["O", 0.2816, 0.7187, 0.4958], ["O", 0.6691, 0.1667, 0.696], ["O", 0.8791, 0.2926, 0.5265], ["O", 0.33, 0.886, 0.3142], ["O", 0.2622, 0.3728, 0.4177], ["O", 0.1135, 0.9507, 0.6212], ["N", 0.5494, 0.6643, 0.7862], ["O", 0.3784, 0.9292, 0.6245], ["O", 0.5505, 0.8947, 0.724], ["Ti", 0.7407, 0.5074, 0.3467], ["O", 0.3361, 0.1385, 0.3522], ["Ti", 0.3638, 0.3162, 0.6902], ["Ti", 0.1979, 0.1341, 0.2915], ["O", 0.2909, 0.3213, 0.315], ["O", 0.367, 0.1445, 0.7005], ["Ti", 0.7797, 0.3325, 0.7338], ["O", 0.7269, 0.0495, 0.8116], ["N", 0.709, 0.8221, 0.4006], ["O", 0.1314, 0.185, 0.5563], ["O", 0.549, 0.4591, 0.3718], ["O", 0.6371, 0.2015, 0.4823], ["O", 0.1383, 0.9936, 0.7765], ["Ti", 0.3126, 0.5014, 0.5824], ["O", 0.9364, 0.1977, 0.6343], ["Ti", 0.5563, 0.6529, 0.3828], ["Ti", 0.6907, 0.09, 0.5257], ["Ti", 0.2347, 0.5563, 0.4556], ["O", 0.9214, 0.6561, 0.3485], ["O", 0.1756, 0.2308, 0.7077], ["Ti", 0.8502, 0.3209, 0.4496], ["Ti", 0.4446, 0.8652, 0.4504], ["O", 0.8005, 0.0072, 0.3232], ["O", 0.5513, 0.1922, 0.2202], ["Er", 0.1141, 0.4038, 0.6876], ["Ti", 0.0492, 0.7891, 0.4797], ["Ti", 0.9208, 0.1639, 0.2859], ["O", 0.8802, 0.0415, 0.7303], ["Ti", 0.6431, 0.4993, 0.5936], ["O", 0.7123, 0.6722, 0.3221], ["O", 0.4674, 0.9662, 0.5225], ["Er", 0.9159, 0.8656, 0.3563], ["N", 0.8394, 0.6219, 0.6263], ["Ti", 0.5892, 0.051, 0.7696], ["H", 0.1602, 0.8898, 0.3037], ["H", 0.6543, 0.656, 0.2917], ["H", 0.4529, 0.1725, 0.2242], ["H", 0.2449, 0.088, 0.2031], ["H", 0.601, 0.744, 0.8122], ["H", 0.1062, 0.1281, 0.8175], ["H", 0.3585, 0.61, 0.8947], ["H", 0.3008, 0.4571, 0.921]]}, "structure_after_r2scan": {"lattice_angstrom": [[11.0, 0.0, 0.0], [-5.5, 9.526, 0.0], [0.0, 0.0, 25.672]], "sites_fractional": [["Mo", 0.1029, 0.6284, 0.0562], ["S", 0.77, 0.2956, 0.9951], ["S", 0.7698, 0.295, 0.1166], ["Mo", 0.269, 0.9613, 0.0553], ["S", 0.9362, 0.629, 0.9955], ["S", 0.936, 0.628, 0.1171], ["Mo", 0.103, 0.1288, 0.0563], ["S", 0.7696, 0.7953, 0.9958], ["S", 0.7696, 0.7954, 0.1175], ["Mo", 0.2698, 0.4621, 0.0563], ["S", 0.936, 0.1282, 0.9955], ["S", 0.9365, 0.1289, 0.1172], ["Mo", 0.4366, 0.7956, 0.0567], ["S", 0.1029, 0.4619, 0.9954], ["S", 0.1029, 0.4618, 0.1171], ["Mo", 0.436, 0.2953, 0.0555], ["S", 0.1017, 0.9616, 0.9952], ["S", 0.1044, 0.9628, 0.1172], ["Mo", 0.6031, 0.6285, 0.0566], ["S", 0.2689, 0.2953, 0.9951], ["S", 0.2702, 0.2955, 0.1169], ["Mo", 0.7695, 0.962, 0.0565], ["S", 0.4373, 0.6296, 0.9961], ["S", 0.4362, 0.6285, 0.1174], ["Mo", 0.603, 0.1286, 0.0558], ["S", 0.2699, 0.7943, 0.9952], ["S", 0.2692, 0.7957, 0.1169], ["Mo", 0.7693, 0.4617, 0.0561], ["S", 0.4362, 0.1284, 0.9945], ["S", 0.4346, 0.1272, 0.1153], ["Mo", 0.9362, 0.7953, 0.0566], ["S", 0.6031, 0.4628, 0.9952], ["S", 0.6021, 0.4606, 0.117], ["Mo", 0.9364, 0.2952, 0.0561], ["S", 0.6031, 0.9614, 0.9954], ["S", 0.6031, 0.9631, 0.1173], ["Ti", 0.0483, 0.5949, 0.3839], ["Ti", 0.3866, 0.7553, 0.3432], ["O", 0.842, 0.7422, 0.7276], ["O", 0.8317, 0.4408, 0.3981], ["O", 0.1268, 0.4337, 0.5902], ["Er", 0.95, 0.4943, 0.5849], ["O", 0.9558, 0.6056, 0.5135], ["O", 0.6088, 0.1765, 0.3221], ["Ti", 0.4702, 0.1488, 0.49], ["Ti", 0.448, 0.0474, 0.3564], ["Ti", 0.3319, 0.8192, 0.5585], ["O", 0.6665, 0.0893, 0.5957], ["Ti", 0.9123, 0.6294, 0.6952], ["Ti", 0.6979, 0.2684, 0.2641], ["O", 0.5393, 0.3754, 0.6434], ["O", 0.5822, 0.6095, 0.4595], ["O", 0.4818, 0.4221, 0.7415], ["O", 0.7611, 0.4505, 0.2867], ["O", 0.3718, 0.2321, 0.8173], ["Ti", 0.8887, 0.8013, 0.5967], ["O", 0.297, 0.4773, 0.5074], ["N", 0.3251, 0.504, 0.8818], ["Ti", 0.7318, 0.0075, 0.3894], ["Ti", 0.4502, 0.6913, 0.7272], ["O", 0.093, 0.1999, 0.8169], ["O", 0.989, 0.8931, 0.5344], ["N", 0.8721, 0.1872, 0.424], ["O", 0.958, 0.4816, 0.677], ["O", 0.5698, 0.6613, 0.6876], ["N", 0.4184, 0.6985, 0.4116], ["Er", 0.7782, 0.8336, 0.4894], ["O", 0.835, 0.2289, 0.2453], ["O", 0.2143, 0.8976, 0.5227], ["O", 0.3903, 0.1504, 0.5557], ["Er", 0.7458, 0.0108, 0.663], ["O", 0.2917, 0.6854, 0.6862], ["Ti", 0.1802, 0.0349, 0.5615], ["O", 0.1173, 0.9472, 0.3063], ["O", 0.7596, 0.4876, 0.7337], ["O", 0.0656, 0.1397, 0.259], ["O", 0.4012, 0.7018, 0.5824], ["O", 0.3327, 0.4431, 0.645], ["Ti", 0.6531, 0.6099, 0.739], ["O", 0.2927, 0.5169, 0.7475], ["O", 0.7081, 0.3792, 0.5756], ["O", 0.1324, 0.74, 0.4264], ["O", 0.157, 0.7043, 0.5974], ["O", 0.0922, 0.788, 0.701], ["Ti", 0.0666, 0.2737, 0.3948], ["O", 0.4035, 0.0209, 0.4343], ["Er", 0.5269, 0.1681, 0.629], ["O", 0.65, 0.9444, 0.473], ["N", 0.0674, 0.4567, 0.4353], ["O", 0.9513, 0.3139, 0.7525], ["Er", 0.0452, 0.9826, 0.7045], ["O", 0.4843, 0.4671, 0.5563], ["Ti", 0.3843, 0.329, 0.3744], ["O", 0.3131, 0.1447, 0.2327], ["O", 0.7269, 0.6995, 0.5593], ["O", 0.0274, 0.3218, 0.3324], ["O", 0.8567, 0.9036, 0.6412], ["Ti", 0.4478, 0.4488, 0.4877], ["Ti", 0.0, 0.2203, 0.5698], ["O", 0.4405, 0.2886, 0.4577], ["N", 0.5396, 0.9439, 0.3806], ["O", 0.5014, 0.6965, 0.3195], ["Ti", 0.3365, 0.0966, 0.775], ["O", 0.6872, 0.2508, 0.7868], ["O", 0.9348, 0.812, 0.4417], ["Ti", 0.2313, 0.7923, 0.6595], ["O", 0.8472, 0.0453, 0.5401], ["Ti", 0.9197, 0.1517, 0.7851], ["O", 0.4305, 0.9957, 0.7904], ["Er", 0.3338, 0.4078, 0.8103], ["O", 0.1948, 0.6214, 0.3441], ["O", 0.0711, 0.1172, 0.3786], ["O", 0.3073, 0.7252, 0.4922], ["O", 0.6786, 0.169, 0.6958], ["O", 0.8935, 0.2951, 0.5298], ["O", 0.3426, 0.8991, 0.3173], ["O", 0.2801, 0.3949, 0.4155], ["O", 0.125, 0.9647, 0.6238], ["N", 0.5602, 0.6652, 0.7875], ["O", 0.3802, 0.9342, 0.6227], ["O", 0.5668, 0.8988, 0.7229], ["Ti", 0.7648, 0.5234, 0.3477], ["O", 0.3507, 0.1541, 0.3539], ["Ti", 0.3751, 0.3199, 0.6891], ["Ti", 0.2166, 0.147, 0.2902], ["O", 0.3068, 0.3338, 0.3143], ["O", 0.3832, 0.1489, 0.7002], ["Ti", 0.7925, 0.3358, 0.733], ["O", 0.741, 0.0531, 0.8106], ["N", 0.7338, 0.842, 0.4016], ["O", 0.1424, 0.1829, 0.5556], ["O", 0.569, 0.4764, 0.3703], ["O", 0.6611, 0.2196, 0.4835], ["O", 0.1508, 0.0009, 0.7748], ["Ti", 0.325, 0.5136, 0.5826], ["O", 0.9496, 0.2019, 0.636], ["Ti", 0.5824, 0.6737, 0.3821], ["Ti", 0.7095, 0.0967, 0.5284], ["Ti", 0.2621, 0.5614, 0.4509], ["O", 0.9465, 0.6713, 0.3496], ["O", 0.1853, 0.2316, 0.7051], ["Ti", 0.8732, 0.3396, 0.4531], ["Ti", 0.4639, 0.8805, 0.4522], ["O", 0.815, 0.027, 0.3238], ["O", 0.574, 0.2279, 0.2141], ["Er", 0.1289, 0.4056, 0.6872], ["Ti", 0.0483, 0.7738, 0.4852], ["Ti", 0.9364, 0.1791, 0.2862], ["O", 0.8917, 0.0443, 0.73], ["Ti", 0.658, 0.5008, 0.5954], ["O", 0.7419, 0.6946, 0.3247], ["O", 0.4836, 0.9792, 0.5222], ["Er", 0.941, 0.878, 0.3619], ["N", 0.8509, 0.6262, 0.6268], ["Ti", 0.6034, 0.055, 0.7687], ["H", 0.1779, 0.9057, 0.307], ["H", 0.6898, 0.6836, 0.2931], ["H", 0.4729, 0.1963, 0.2196], ["H", 0.2557, 0.0965, 0.2025], ["H", 0.613, 0.7488, 0.812], ["H", 0.119, 0.127, 0.8094], ["H", 0.3722, 0.6073, 0.891], ["H", 0.2608, 0.4517, 0.912]]}, "definitions": "The barrier for holes is the channel's valence edge less the insulator's, and that for electrons is the insulator's conduction edge less the channel's. By our own rule, the glass's valence edge passes over one filled level for every 20 anions, which in oxides usually puts it 0.2 to 0.7 eV under the highest, and with nitrogen can put it further. Its conduction edge passes over up to as many empty levels that are spread over fewer than ten atoms.", "run_times": ["r²SCAN and HSE06 on the channel in our DFT code, 2 runs (3 to 12 atoms): 8 to 30 s each on 16 vCPUs (AMD EPYC, Intel Xeon).", "melt, quench and vibrations of the glass with PET-MAD, 6 runs (104 atoms): 1,837 to 2,797 s each on 4 vCPUs (AMD EPYC).", "r²SCAN relaxation of the glass in our DFT code, 6 runs (104 atoms): 182 to 659 s each on 16 vCPUs (AMD EPYC).", "levels of the glass in our DFT code, once with HSE06 and twice with dielectric-dependent PBE0, 6 runs (104 atoms): 311 to 528 s each on 16 vCPUs (AMD EPYC, Intel Xeon).", "melt and quench of the film with PET-MAD, 16 runs (127 atoms): 792 to 2,170 s each on 4 vCPUs (AMD EPYC, Intel Xeon).", "relaxation of the sheet on the film with PET-MAD and D3, 16 runs (163 atoms): 271 to 661 s each on 4 vCPUs (AMD EPYC, Intel Xeon).", "r²SCAN+rVV10 relaxation of the stack in our DFT code, 16 runs (163 atoms): 82 to 175 s each on 16 vCPUs (AMD EPYC)."]}